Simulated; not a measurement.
{"formula": "AgGeTeO6", "space_group": "C2/c", "property": "electronic permittivity and Born charges", "method": {"name": "HSE06 perturbation theory, with the ions held, on the structure from r²SCAN, in its magnetic order", "program": "dft", "known_error": "In our tests of HSE06 on 15 magnetic insulators, beside four in which it gave no value or didn't finish, the electronic permittivity was typically 6% from the measured one, and no crystal's mean error was much over 10%, except in two compounds of Eu, whose values were 20 and 51% too high, but no tested crystal had a moment on a 4d or 5d metal."}, "notes": ["The indices and the reflectance, at normal incidence, hold well below the gap and above the vibrations, and the polarisability is by Clausius and Mossotti's relation. A single permittivity is a mean over directions, and the single index and the reflectance follow from the mean electronic permittivity. The principal indices are listed lowest first, and the birefringence is their spread.", "Tensors have x along a and y in the plane of a and b, and a Born tensor is that of the atom at its site's listed position, with a row for each direction of the field. An element's sites are numbered in the structure's order.", "The structure's stability wasn't tested in HSE06.", "The values leave out spin–orbit coupling.", "The remaining notes are on the crystal's structure and ground state.", "r²SCAN can choose the wrong magnetic order, or give one to a crystal that really has none."], "caution": "Some of these results are doubtful; see the notes after them.", "values": {"electronic_permittivity": 4.91, "refractive_index": 2.22, "principal_refractive_indices": [2.123, 2.166, 2.351], "birefringence": 0.228, "reflectance_below_the_gap": 0.143, "electronic_polarisability_Å3_per_formula_unit": 14.5, "electronic_permittivity_tensor": [[5.12, 0, 0.42], [0, 4.51, 0], [0.42, 0, 5.1]], "born_charges_e": [{"site": "Ag", "mean": 2.66, "tensor": [[2.72, 0.47, 0.2], [0.68, 2.23, 0.07], [0.15, -0.4, 3.03]]}, {"site": "Ge", "mean": 4.1, "tensor": [[5.16, 0, 0.13], [0, 3.91, 0], [-0.88, 0, 3.25]]}, {"site": "Te", "mean": 5.28, "tensor": [[4.81, 0, 0.28], [0, 6.41, 0], [1.27, 0, 4.63]]}, {"site": "O1", "mean": -2.11, "tensor": [[-2.0, -0.3, -0.97], [-0.1, -2.39, -0.2], [-0.84, -0.24, -1.93]]}, {"site": "O2", "mean": -1.94, "tensor": [[-2.23, 0.33, 0.18], [0.31, -1.95, 0.47], [0.19, 0.32, -1.64]]}, {"site": "O3", "mean": -1.97, "tensor": [[-2.11, 0.05, 0.48], [0.16, -1.93, 0.55], [0.38, 0.75, -1.88]]}]}, "structure": {"cell": {"a": 5.027, "b": 8.854, "c": 9.692, "beta": 93.04}, "sites": [["Ag", "4a", 0, 0, 0], ["Ge", "4e", 0, 0.3635, 0.25], ["Te", "4e", 0, 0.6972, 0.25], ["O", "8f", 0.1408, 0.4734, 0.8577], ["O", "8f", 0.1939, 0.2201, 0.3556], ["O", "8f", 0.1968, 0.154, 0.8622]], "relaxed_in": "r²SCAN", "starting_structure": "a calculated one from the Alexandria database"}, "ground_state": {"method": "r²SCAN", "program": "dft", "energy_above_hull_meV_per_atom": 7, "magnetic_order": "antiferromagnetic", "kind_of_order_is_decided_in_this_method": false}, "notes_on_the_results": {"notes": ["Where the gap without exact exchange is narrow or closed, as it is here, HSE06's electronic permittivity can be far off.", "The remaining notes are on the crystal's structure and ground state.", "The crystal's relaxation began in space group P-31c with 18 atoms in the primitive cell, and didn't keep that symmetry.", "The magnetic order is undecided, since the states that were compared may fill their orbitals differently.", "Against the structure on which the magnetic orders were first compared, the lowest one's relaxation strains the crystal by up to 2.9% and shifts atoms by up to 0.30 Å.", "Without a U, the gap in r²SCAN of a compound with moments on an open d shell can be several times too narrow."]}, "run_times": {"this_property": ["HSE06 single point (36 atoms, 24 k-points, spin-polarised): 1.9 min on 16 vCPUs (Intel Xeon).", "HSE06 DFPT permittivity and Born charges with their ground state (36 atoms, 24 k-points, further k-points of its own for the field's response, spin-polarised): 31 min on 32 vCPUs (Intel Xeon).", "Together these used 17 vCPU-hours."]}}